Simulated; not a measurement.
{"formula": "RhRuTe4", "space_group": "P2_1/c", "property": "orbital make-up of the electronic states", "method": {"name": "r²SCAN, with Löwdin's projections of the states", "program": "our DFT code", "known_error": "In our tests on 61 crystals, our DFT code and VASP agreed within 0.05 eV on a centre and 1 point on a share nine times in ten, but another choice of orbitals often changes a share by 10 to 60% of itself, and typically moves a centre by 0.1 eV, or by 0.3 for an early metal's d and 0.7 for a metal's p."}, "notes": ["Our DFT code projects the states on free atoms' orbitals, made orthogonal by Löwdin's method, and our own script averages over energy, so counts and shares are approximate.", "A shell's centre is the mean energy of the middle 80% of its filled states, over all its element's atoms, and its marks are the means around their 10% and 90% points. Its count includes its share of the bonds, so a formally empty shell has one too.", "Energies are from the Fermi level, and states are counted down to −12 eV, or −17 for Te 5s and Te 5p. A shell may have gaps between its marks, so its centre is a mean and needn't be a level. Weight in a distant band can pull a mark far out, and the centre too.", "Densities of states are of both spins, and are converged to about 5%, except beside narrow peaks and in dips. Those at the Fermi level are averaged over about 0.1 eV, so beside a steep edge they take in its tail.", "The rest of the states lies in shells that aren't named, such as most elements' outer s, or in no orbital, as between the atoms. Most metals' empty p shells aren't projected on, so their neighbours' counts and shares take in part of that weight.", "These states are calculated without spin–orbit coupling, which would split Te 5p."], "structure": {"cell": {"a": 6.459, "b": 6.474, "c": 6.472, "beta": 90.07}, "sites": [["Rh", "2a", 0, 0, 0], ["Ru", "2d", 0.5, 0, 0.5], ["Te", "4e", 0.1325, 0.1288, 0.6278], ["Te", "4e", 0.3737, 0.6306, 0.6309]], "relaxed_in": "r²SCAN", "starting_structure": "a calculated one from the Alexandria database"}, "values": {"filled_shells": {"Rh 4d": {"electrons_per_atom": 8.3, "centre_eV": -3.26, "lower_mark_eV": -5.4, "upper_mark_eV": -1.9}, "Ru 4d": {"electrons_per_atom": 7.5, "centre_eV": -2.76, "lower_mark_eV": -5.4, "upper_mark_eV": -1.5}, "Te 5s": {"electrons_per_atom": 1.8, "centre_eV": -12.51, "lower_mark_eV": -14.0, "upper_mark_eV": -8.5}, "Te 5p": {"electrons_per_atom": 4.0, "centre_eV": -4.42, "lower_mark_eV": -6.9, "upper_mark_eV": -1.8}}, "states_at_the_fermi_level_per_eV_per_atom": 0.61, "mean_states_per_eV_per_atom_in_ranges_from_the_fermi_level": {"−1.5 to 0 eV": 0.23, "−0.3 to 0 eV": 0.41, "0 to 0.3 eV": 0.74, "0 to 1.5 eV": 0.65}, "shares_at_the_fermi_level_percent": {"Te 5p": 40, "Rh 4d": 27, "Ru 4d": 21, "Te 5s": 9, "the rest": 4}, "states_at_the_fermi_level_per_eV_per_atom_of_its_element": {"Rh 4d": 0.99, "Ru 4d": 0.75, "Te 5s": 0.078, "Te 5p": 0.37}}, "ground_state": {"method": "r²SCAN", "program": "our DFT code", "energy_above_hull_meV_per_atom": 33, "magnetic_order": "none"}, "notes_on_the_results": {"notes": ["Within 1.5 eV of the Fermi level the density of states, per eV and atom and averaged over about 0.1 eV, is highest (1.27) at the lower end of that range. Unaveraged, it is under 0.002, as in a gap or a very light band, from about −1.28 to −1.08 eV."]}, "run_times": {"this_property": ["Our DFT code, r²SCAN single point with density of states (12 atoms, 6×6×6 k-mesh, 10×10×10 k-mesh for the density of states): 52 s on 16 vCPUs (AMD EPYC)."]}}